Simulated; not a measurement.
{"formula": "GaAs", "space_group": "F-43m", "property": "a dopant's or impurity's charge states, levels and formation energy", "of": {"defect": "interstitial Ti"}, "series": ["Guests between the atoms in GaAs (F-43m)", "Ti between the atoms in different crystals"], "results": {"r²SCAN": {"method": {"name": "r²SCAN supercell at one k-point, searched from several starting structures in PBEsol, corrected for its size, and set against HSE06's band edges, with the energies of the states that are stable or nearly so from a larger supercell of 128 atoms at four k-points", "program": "VASP 6.6.1 for the supercells and the alignment of the band edges, and our DFT code for the host's permittivities, gap in HSE06 and competing phases, with our own scripts for the search, the relaxations and the size correction", "known_error": "As it's run here, against 10 measured levels of interstitials (all in Si or Ge), this method was 0.08 eV off on average, or 7% of the gap (18% at worst), where guessing mid-gap is 27% off. Any that it didn't find in the gap (2) count as at its edge. That passed our mark. The tests of the method as it's run here weren't blind: the calculation, and our rules for which values count, were refined after results on those cases had been seen, though nothing was fitted to them. Formation energies were checked only for 8 interstitial 3d metals in Si, and were 0.43 eV (16%) from measured ones on average, and mostly too low.", "formation_energies": "They are VASP's, all lowered by 0.05 eV, which is our DFT code's difference from it on single points at a charge of +1, each with its own elements. That is because VASP's PAW files here are lighter."}, "values": {"host_band_gap_in_HSE06_eV": 1.36, "stable_charges": [2, 1, 0], "further_charges_may_be_stable": true, "transition_levels": [{"charges": "+2/+1", "above_valence_band_eV": 0.44, "below_conduction_band_eV": 0.92}, {"charges": "+1/0", "above_valence_band_eV": null, "below_conduction_band_eV": null}], "formation_energy_with_fermi_level_at_valence_band_top_eV": {"+4": 2.17, "+3": 1.79, "+2": 1.67, "+1": 2.1, "0": null}, "formation_energy_with_fermi_level_in_mid_gap_eV": 2.78, "growth_for_these_energies": {"favours_the_defect": "most", "chemical_potentials_from_elements_at_0_K_eV": {"Ti": -1.32}, "in_equilibrium_with": ["solid TiGa₃ from the Materials Project", "solid TiAs from the Materials Project"]}, "unpaired_electrons": {"+2": 2, "+1": 3}, "capture_of_a_carrier": {"check_of_the_relaxation_energy": {"method": "r²SCAN in VASP, on its own structures, corrected for each cell's size", "in_the_first_supercell_at_one_k_point_eV": 0.11, "in_128_atoms_with_four_k_points_eV": 0.12}, "charge_before": 2, "captures": "electron", "zero_phonon_line_eV": 0.92, "relaxation_energy_eV": 0.11, "mean_phonon_energy_meV": 26, "huang_rhys_factor": 4.2, "classical_barrier_to_nonradiative_capture_eV": 1.53, "emission_peak_if_radiative_eV": 0.81, "emission_width_at_300_K_eV": 0.18}}, "bader_charges": {"method": "Bader's partition of r²SCAN's density in our DFT code, on VASP's structures and spins, in units of e. They are usually much smaller than formal charges.", "by_the_cell's_charge": {"+2": {"guest": 1.27, "nearest_neighbours": [{"element": "Ga", "count": 4, "mean_charge": 0.64, "in_the_perfect_crystal": 0.77}, {"element": "As", "count": 6, "mean_charge": -0.82, "in_the_perfect_crystal": -0.77}]}, "+1": {"guest": 1.1, "nearest_neighbours": [{"element": "Ga", "count": 4, "mean_charge": 0.63, "in_the_perfect_crystal": 0.77}, {"element": "As", "count": 6, "mean_charge": -0.83, "in_the_perfect_crystal": -0.77}]}}}, "second_code": {"method": "Our DFT code repeated the stable states in r²SCAN as single points on VASP's structures and spins, with its own PAW files and its own energies of the elements. It then searched each for a lower electronic state, with the spin free and the atoms held. The structures, the band edges, any change in a larger supercell and any hydrogen-like estimate are taken from the first calculation, so those aren't checked.", "levels_above_valence_band": {"(+2/+1)": {"VASP_eV": 0.44, "dft_eV": 0.45, "difference_as_percent_of_the_gap": 1.0}}, "formation_energy_from_the_elements_in_mid_gap": {"VASP_eV": 1.5, "dft_eV": 1.46, "difference_as_percent": -3.1}, "search_by_charge": {"+2": "It found no state more than 0.05 eV lower.", "+1": "It found no state more than 0.05 eV lower."}}}, "HSE06": {"method": {"name": "HSE06 supercell at one k-point, with the atoms relaxed from where r²SCAN left them after a search in PBEsol, and corrected for its size, with r²SCAN's changes of energy in a larger supercell of 128 atoms at four k-points", "program": "Our DFT code, after the semilocal runs in VASP 6.6.1, with our own scripts for the search, the relaxations and the size correction", "known_error": "As it's run here, against 9 measured levels of interstitials (all in Si or Ge), this method was 0.13 eV off on average, or 12% of the gap (28% at worst), where guessing mid-gap is 26% off. Any that it didn't find in the gap (2) count as at its edge. That missed our pass mark, since it lacked over a fifth of the levels. It gave no value for 1 more. The tests of the method as it's run here weren't blind: the calculation, and our rules for which values count, were refined after results on those cases had been seen, though nothing was fitted to them."}, "values": {"host_band_gap_eV": 1.36, "stable_charges": [2, 1, 0], "further_charges_may_be_stable": true, "transition_levels": [{"charges": "+2/+1", "above_valence_band_eV": 0.56, "below_conduction_band_eV": 0.8}, {"charges": "+1/0", "above_valence_band_eV": null, "below_conduction_band_eV": null}]}}, "DD-RSH-CAM": {"method": {"name": "DD-RSH-CAM supercell at one k-point, with the atoms relaxed from where r²SCAN left them after a search in PBEsol, and corrected for its size, with r²SCAN's changes of energy in a larger supercell of 128 atoms at four k-points", "program": "Our DFT code, after the semilocal runs in VASP 6.6.1, with our own scripts for the search, the relaxations and the size correction", "known_error": "As it's run here, against 9 measured levels of interstitials (all in Si or Ge), this method was 0.23 eV off on average, or 20% of the gap (54% at worst), and mostly too high, where guessing mid-gap is 26% off. Any that it didn't find in the gap (2) count as at its edge. That missed our pass mark, since it lacked over a fifth of the levels. It gave no value for 1 more. The tests of the method as it's run here weren't blind: the calculation, and our rules for which values count, were refined after results on those cases had been seen, though nothing was fitted to them."}, "values": {"host_band_gap_eV": 1.57, "stable_charges": [2, 1, 0], "further_charges_may_be_stable": true, "transition_levels": [{"charges": "+2/+1", "above_valence_band_eV": 0.7, "below_conduction_band_eV": 0.87}, {"charges": "+1/0", "above_valence_band_eV": null, "below_conduction_band_eV": null}], "capture_of_a_carrier": {"check_of_the_relaxation_energy": {"method": "r²SCAN in VASP, on its own structures, corrected for each cell's size", "in_the_first_supercell_at_one_k_point_eV": 0.11, "in_128_atoms_with_four_k_points_eV": 0.12}, "charge_before": 2, "captures": "electron", "zero_phonon_line_eV": 0.87, "relaxation_energy_eV": 0.11, "mean_phonon_energy_meV": 26, "huang_rhys_factor": 4.2, "classical_barrier_to_nonradiative_capture_eV": 1.32, "emission_peak_if_radiative_eV": 0.76, "emission_width_at_300_K_eV": 0.18}}}}, "formation_energy_from_the_elements_in_mid_gap": {"about": "The guest comes from its element at 0 K, and any atom that it replaces returns to its own, so no compound limits their chemical potentials. The Fermi level is in the middle of HSE06's gap, and each method has its own lowest charge there. The elements have r²SCAN's structures and magnetic orders in each method, but for weak moments and moves worth under 0.05 eV, and any change that r²SCAN found in a larger supercell is added in each. Unless it's noted otherwise, the r²SCAN and rev-vdW-DF2 values are VASP's, shifted by our DFT code's difference from it on single points in r²SCAN. The HSE06 value comes from the same code and supercells as its levels, with no dispersion forces. The rev-vdW-DF2 value comes from single points in VASP on r²SCAN's structures and spins, at each charge within 0.5 eV of the lowest in r²SCAN. HSE06's and rev-vdW-DF2's formation energies haven't been checked against measurements.", "r²SCAN": {"program": "VASP, shifted towards our DFT code", "charge": 1, "energy_eV": 1.46}, "HSE06": {"no_value": "It isn't settled in this method."}, "rev-vdW-DF2": {"program": "VASP, shifted towards our DFT code", "charge": 1, "energy_eV": 1.76}, "agreement": {"on_the_sign": "they agree", "spread_eV": 0.3, "spread_as_percent_of_the_mean_size": 19}}, "explaining_quantities": {"about": "These are for the first supercell, and the charges that came out stable, except those whose energy is only an estimate. Each functional relaxes from the last one's structure, and stops once it's predicted to gain under 8 meV more (16 in r²SCAN, after its first step), so distances may be a few hundredths of an Å off its own minimum, or still the last one's. One k-point can split bonds that should be equal, by as much as 6% for a soft centre in a narrow gap, and so a splitting of that size doesn't show a real distortion. A guest's move off its site may be false too. Orbitals are Kohn–Sham ones at the supercell's one k-point, which misses the band edges, and count from that functional's own valence-band top with no correction for the cell's charge, so they aren't transition levels. The nearest atoms needn't all be bonded.", "host_band_edges_on_r²SCAN's_structure_with_the_mean_potentials_aligned": {"r²SCAN": {"valence_band_top_eV": 0.0, "conduction_band_bottom_eV": 0.93}, "HSE06": {"valence_band_top_eV": -0.17, "conduction_band_bottom_eV": 1.19}}, "host_static_permittivity_in_r²SCAN_principal_values": [13.6, 13.6, 13.6], "r²SCAN": {"moments_and_shares": "within VASP's atomic spheres", "by_charge": {"+2": {"nearest_atoms_Å": {"Ga": [2.62, 2.63, 2.66, 2.66], "As": [2.76, 2.85, 2.85, 2.85, 2.86, 2.9]}, "largest_move_of_a_host_atom_Å": 0.23, "the_cell's_moment_μB": 2, "moment_on_the_guest_μB": 1.41, "highest_filled_orbital": {"eV": 0.06, "percent_on_the_guest": 67}, "lowest_empty_orbital": {"eV": 0.72, "percent_on_the_guest": 71}}, "+1": {"nearest_atoms_Å": {"Ga": [2.59, 2.6, 2.62, 2.62], "As": [2.85, 2.85, 2.86, 2.86, 2.86, 2.88]}, "largest_move_of_a_host_atom_Å": 0.16, "the_cell's_moment_μB": 3, "moment_on_the_guest_μB": 1.78, "highest_filled_orbital": {"eV": 0.6, "percent_on_the_guest": 68}, "lowest_empty_orbital": {"eV": 1.72, "percent_on_the_guest": 15}}}}, "HSE06": {"moments_and_shares": "Hirshfeld's and Voronoi's, in our DFT code", "by_charge": {"+2": {"nearest_atoms_Å": {"Ga": [2.65, 2.65, 2.68, 2.68], "As": [2.75, 2.83, 2.83, 2.83, 2.83, 2.87]}, "largest_move_of_a_host_atom_Å": 0.25, "the_cell's_moment_μB": 2, "moment_on_the_guest_μB": 1.49, "highest_filled_orbital": {"eV": -0.25, "percent_on_the_guest": 40}, "lowest_empty_orbital": {"eV": 1.46, "percent_on_the_guest": 49}}, "+1": {"nearest_atoms_Å": {"Ga": [2.61, 2.62, 2.64, 2.64], "As": [2.83, 2.84, 2.84, 2.84, 2.84, 2.86]}, "largest_move_of_a_host_atom_Å": 0.17, "the_cell's_moment_μB": 3, "moment_on_the_guest_μB": 1.89, "highest_filled_orbital": {"eV": 0.46, "percent_on_the_guest": 52}, "lowest_empty_orbital": {"eV": 2.17, "percent_on_the_guest": 4}}}}, "DD-RSH-CAM": {"moments_and_shares": "Hirshfeld's and Voronoi's, in our DFT code", "by_charge": {"+2": {"nearest_atoms_Å": {"Ga": [2.66, 2.66, 2.68, 2.68], "As": [2.76, 2.83, 2.83, 2.83, 2.84, 2.87]}, "largest_move_of_a_host_atom_Å": 0.24, "the_cell's_moment_μB": 2, "moment_on_the_guest_μB": 1.54, "highest_filled_orbital": {"eV": -0.26, "percent_on_the_guest": 1}, "lowest_empty_orbital": {"eV": 1.69, "percent_on_the_guest": 41}}, "+1": {"nearest_atoms_Å": {"Ga": [2.61, 2.62, 2.63, 2.63], "As": [2.83, 2.84, 2.84, 2.84, 2.84, 2.86]}, "largest_move_of_a_host_atom_Å": 0.17, "the_cell's_moment_μB": 3, "moment_on_the_guest_μB": 1.92, "highest_filled_orbital": {"eV": 0.39, "percent_on_the_guest": 51}, "lowest_empty_orbital": {"eV": 2.24, "percent_on_the_guest": 7}}}}}, "structure": {"host": {"relaxed_in": "r²SCAN", "relaxed_by": "our DFT code", "cell": {"a": 5.668}, "sites": [["Ga", "4a", 0, 0, 0], ["As", "4c", 0.25, 0.25, 0.25]], "starting_structure": "a measured one from the Crystallography Open Database"}, "defect_in_r²SCAN": {"supercell_vectors_Å": [[-8.502, 0.0, 8.502], [0.0, 8.502, 8.502], [-8.502, 8.502, 0.0]], "the_16_nearest_atoms_from_the_guest_by_charge_Å": {"+2": [["Ga", 1.5, 1.55, 1.5], ["Ga", -1.5, 1.55, -1.5], ["Ga", 1.57, -1.46, -1.57], ["Ga", -1.57, -1.46, 1.57], ["As", 0.0, -2.76, 0.0], ["As", 0.03, 0.02, -2.85], ["As", -0.02, 0.02, 2.85], ["As", -2.85, 0.02, 0.02], ["As", 2.86, 0.02, -0.02], ["As", 0.0, 2.9, 0.0], ["Ga", 1.44, -4.2, 1.44], ["Ga", -1.43, -4.21, -1.43], ["Ga", -1.44, -1.4, -4.26], ["Ga", -4.26, -1.4, -1.43], ["Ga", 1.44, -1.4, 4.26], ["Ga", 4.26, -1.4, 1.44]], "+1": [["Ga", -1.5, 1.49, -1.5], ["Ga", 1.5, 1.5, 1.5], ["Ga", -1.51, -1.53, 1.51], ["Ga", 1.51, -1.53, -1.51], ["As", 0.0, 2.85, 0.0], ["As", -2.85, -0.02, 0.01], ["As", 2.86, -0.01, -0.01], ["As", 0.01, -0.02, -2.86], ["As", -0.01, -0.01, 2.86], ["As", 0.0, -2.88, 0.0], ["Ga", 1.44, 4.24, -1.43], ["Ga", -1.43, 4.24, 1.43], ["Ga", -4.25, 1.41, 1.44], ["Ga", 4.25, 1.41, -1.44], ["Ga", 1.44, 1.41, -4.25], ["Ga", -1.44, 1.41, 4.26]]}}}, "notes": {"on all the methods": ["Charges from +4 to −4 were calculated, in a supercell of 54 atoms whose images lie 12.0 Å apart. There, at one mean-value k-point, away from Γ, VASP relaxed 102 defect structures with PBEsol, and then, with r²SCAN, the best at each charge that the defect held. A relaxation stops, often at its first step in the second functional, once it is predicted to gain under 4 meV more in the first or 8 meV in the second (16 after its first step), and that gain is counted. One that runs out of steps may have up to 50 meV left. The size correction (after Kumagai and Oba) uses a static permittivity of 13.6. Of the structures in PBEsol, 60 began from random places, at charges of +4, +3, +2, +1 and 0. Where PBEsol left other forms near the best there, the lowest few were relaxed in r²SCAN too. Last, eight in PBEsol began from the best structure of a nearby charge. That stage found no clearly lower state that is counted.", "Only its likeliest places and some random ones were calculated, so a lower one may have been missed.", "A guest that takes a host atom's site, and leaves that atom between the others, can count as this defect too, but the search often misses such forms. The values aren't compared with those of the two as separate defects, which may cost less.", "Only the nearest neighbours are listed, so longer bonds may be left out.", "Every value leaves out spin–orbit coupling, which in r²SCAN narrows the host's gap by 0.11 eV (11%).", "The host was relaxed with its symmetry kept. On a coarser k-mesh that both codes took, VASP's gap with the supercell's PAW files differs from our DFT code's in HSE06 by −0.016 eV (−1.2%), and in DD-RSH-CAM by −0.075 eV (−4.7%). The conduction-band bottom is set by our DFT code's gap, so depths below it from VASP's cells would change by as much against VASP's own.", "DD-RSH-CAM's share of exact exchange comes from the electronic permittivity in r²SCAN, and wasn't made self-consistent. Fitted to the screening in the random-phase approximation on r²SCAN's bands, its inverse range is 1.20 Å⁻¹.", "The search can still miss a lower structure. In 91 settled defects of a random sample, twelve further random starting structures at each charge that they held lowered the least energy at some Fermi level by over 0.1 eV in 11, in r²SCAN's first supercell. The median of those falls was 0.4 eV (17% of the gap), and the largest 1.9 eV. Counting unstable charges too, 27 of 424 states fell by over 0.1 eV. This record's values include no such further random structures.", "To scale any error here, 0.1 eV is 7.4% of this crystal's gap in HSE06. The tests and other runs of ours that the methods' notes cite mostly used earlier builds of the programs."], "on r²SCAN": ["Aligned by the mean electrostatic potential, HSE06's valence-band top lies 0.17 eV below r²SCAN's, and its conduction-band bottom 0.25 eV above r²SCAN's, whose gap is 0.93 eV with the supercell's settings. Unless it is said below, a deep level stays put while those edges move, so its depth changes by that edge's shift.", "With r²SCAN, VASP also relaxed the states that are stable or nearly so in a larger supercell, of 128 atoms whose images lie 16.0 Å apart, and corrected them likewise. That changed their energies by +0.11 eV at +3, +0.02 eV at +2 and 0.00 eV at +1. In that cell they and the perfect crystal were last relaxed with four k-points in place of one, which by itself changed their energies by up to 0.09 eV. The results include those changes, while the structures and the relaxation that follows a capture are the first cell's. Any other charge takes the change of the nearest one that was repeated. Counting from the valence-band top, the first cell alone gave (+2/+1) at 0.46 eV; (+1/0) not settled.", "The level (+1/0) isn't given: a further electron may well be held like the one before it, but this method can't show how deeply. It isn't known whether the defect can turn negative.", "At a charge of +2, with two unpaired electrons and 86% of the atoms' spin on one Ti, it has 4 Ga at 2.62 to 2.66 Å and 6 As at 2.76 to 2.90 Å. At a charge of +1, with three unpaired electrons and 80% of the atoms' spin on one Ti, it has 4 Ga at 2.59 to 2.62 Å and 6 As at 2.85 to 2.88 Å.", "At a charge of +4 it or the atoms near it can rearrange, but the best such structure that was found misses being stable by 0.51 eV where it comes nearest: it has 4 As at 2.46 Å and 1 Ga at 3.00 Å.", "From its element at 0 K, whatever else that would form, it costs 1.32 eV less.", "At a charge of +2 the defect can capture an electron from the conduction-band bottom, which frees 0.92 eV. The atoms then move, by 1.6 amu^½ Å in mass-weighted distance, and give 0.11 eV to phonons, so the emission peaks at 0.81 eV. By the forces that set off that motion, the phonons' mean energy is 26 meV, and so the Huang–Rhys factor is 4.2. That makes the band 0.12 eV wide at half its height in the cold, and 0.18 eV at 300 K. The two states' parabolas cross 1.5 eV up, which is the classical barrier to capture without light. Any error in HSE06's gap passes into these energies. Stiff modes rule the phonons' mean energy, so the Huang–Rhys factor is a lower bound. This isn't the light of a transition within Ti's own d or f shells, which wasn't calculated. In our tests of an earlier version of this method in GaN, emission peaks were 0.15 to 0.9 eV too low, or 4 to 26% of its gap.", "Where Ti has a partly filled d or f shell, its levels are less sure, since r²SCAN misplaces such a shell.", "These further numbers aren't settled. By r²SCAN's own states, at +4, +3, +2, +1, 0, −1, −2, −3 and −4, (+1/0) lies 0.33 eV inside the conduction band.", "These numbers aren't settled, and are only for information. With the Fermi level at the valence-band top, the formation energy came out at 3.45 eV or less at a charge of 0. A bound isn't a run's energy, but that of the next charge with a weakly bound carrier added.", "With the Fermi level at the valence-band top, the formation energy is 5.76 eV at a charge of −1, 8.20 eV at −2, 10.34 eV at −3 and 12.74 eV at −4. By these runs those charges are never stable, and in a larger cell the defect may not keep them.", "The size correction reaches 2.5 eV in the first supercell, so the energy at a charge of +4 and +3 is less sure.", "The chemical potentials rest on energies at 0 K in r²SCAN, by our DFT code, of the elements, the host and any competing phases, each relaxed within its symmetry and searched for lower magnetic states in small cells. Those phases were picked from lists of known and predicted crystals by earlier calculations and learned potentials' estimates, so one may have been missed. Unmeasured cells that seem to be only the host with a little of the guest weren't counted."], "on HSE06": ["Our DFT code then relaxed the perfect cell and ten of the defect's structures in HSE06, on the same lattice. The perfect cell's atoms hardly moved. The valence-band top is the perfect cell's highest level, moved by HSE06's step from its k-point to the true top, and the gap of 1.4 eV is HSE06's by our DFT code.", "At each structure's end our DFT code searched for a lower electronic state, with the net spin free. The atoms were held in that search, so it can miss a state that is lower only once they have moved. For the states that count it found none more than 0.03 eV lower.", "With r²SCAN, VASP also relaxed the states that are stable or nearly so in a larger supercell, of 128 atoms whose images lie 16.0 Å apart, and corrected them likewise. That changed their energies by +0.11 eV at +3, +0.02 eV at +2 and 0.00 eV at +1. In that cell they and the perfect crystal were last relaxed with four k-points in place of one, which by itself changed their energies by up to 0.09 eV. HSE06 wasn't run in that cell, and its energies at those charges are given the same changes. Any other charge takes the change of the nearest one that was repeated.", "As the Fermi level rises through the gap, the defect's charge goes from +2 to +1, then 0. (+2/+1) lies 0.56 eV above the valence-band top and 0.80 eV below the conduction-band bottom. (+1/0) isn't settled: at a charge of 0, a further electron may well be held like the one before it, but this method can't show by how much. It isn't known whether the defect can turn negative.", "Counting from the valence-band top, the study from r²SCAN's energies, in the same gap, has (+2/+1) at 0.44 eV; (+1/0) not settled.", "At a charge of +2, with two unpaired electrons and 74% of the atoms' spin on one Ti, it has 4 Ga at 2.65 to 2.68 Å and 6 As at 2.75 to 2.87 Å. At a charge of +1, with three unpaired electrons and 63% of the atoms' spin on one Ti, it has 4 Ga at 2.61 to 2.64 Å and 6 As at 2.83 to 2.86 Å.", "At a charge of +4 it can rearrange, but the best such structure that was found misses being stable by 0.78 eV where it comes nearest: it has 4 As at 2.46 Å and 1 Ga at 3.00 Å.", "The defect's own relaxation in HSE06 gained 0.00 eV at +4, 0.01 eV at +3, 0.01 eV at +2, 0.01 eV at +1, 0.01 eV at 0, 0.01 eV at −1, 0.01 eV at −2, 0.02 eV at −3 and 0.04 eV at −4.", "At a charge of +2 the defect can capture an electron from the conduction-band bottom, which frees 0.80 eV. The atoms then move, by 1.5 amu^½ Å in mass-weighted distance, and give 0.12 eV to phonons, so the emission peaks at 0.67 eV. By the forces that set off that motion, the phonons' mean energy is 24 meV, and so the Huang–Rhys factor is 5.1. That makes the band 0.13 eV wide at half its height in the cold, and 0.20 eV at 300 K. The two states' parabolas cross 0.91 eV up, which is the classical barrier to capture without light. Any error in HSE06's gap passes into these energies. Stiff modes rule the phonons' mean energy, so the Huang–Rhys factor is a lower bound. This isn't the light of a transition within Ti's own d or f shells, which wasn't calculated. This hybrid's light, as it's calculated here, wasn't checked against measurement.", "Where Ti has a partly filled d or f shell, its levels are less sure, since its starting structures and spins come from semilocal functionals, and a hybrid too can misplace such a shell.", "These further numbers aren't settled. By HSE06's own states, at +4, +3, +2, +1, 0, −1, −2, −3 and −4, (+1/0) lies 0.50 eV inside the conduction band."], "on DD-RSH-CAM": ["Our DFT code then relaxed the perfect cell and ten of the defect's structures in DD-RSH-CAM, on the same lattice. The perfect cell's atoms hardly moved. The valence-band top is the perfect cell's highest level, moved by DD-RSH-CAM's step from its k-point to the true top, and the gap of 1.6 eV is DD-RSH-CAM's by our DFT code. DD-RSH-CAM's share of exact exchange falls from 100% at short range to 9% at long range, which is the inverse of the crystal's electronic permittivity, and is half way between at 0.4 Å.", "At each structure's end our DFT code searched for a lower electronic state, with the net spin free. The atoms were held in that search, so it can miss a state that is lower only once they have moved. For the states that count it found none more than 0.03 eV lower.", "With r²SCAN, VASP also relaxed the states that are stable or nearly so in a larger supercell, of 128 atoms whose images lie 16.0 Å apart, and corrected them likewise. That changed their energies by +0.11 eV at +3, +0.02 eV at +2 and 0.00 eV at +1. In that cell they and the perfect crystal were last relaxed with four k-points in place of one, which by itself changed their energies by up to 0.09 eV. DD-RSH-CAM wasn't run in that cell, and its energies at those charges are given the same changes. Any other charge takes the change of the nearest one that was repeated.", "As the Fermi level rises through the gap, the defect's charge goes from +2 to +1, then 0. (+2/+1) lies 0.70 eV above the valence-band top and 0.87 eV below the conduction-band bottom. (+1/0) isn't settled: at a charge of 0, a further electron may well be held like the one before it, but this method can't show by how much. It isn't known whether the defect can turn negative.", "Counting from the valence-band top, the study from r²SCAN's energies, in HSE06's gap of 1.4 eV, has (+2/+1) at 0.44 eV; (+1/0) not settled. That puts (+2/+1) 0.92 eV below HSE06's conduction-band bottom.", "At a charge of +2, with two unpaired electrons and 77% of the atoms' spin on one Ti, it has 4 Ga at 2.67 Å and 6 As at 2.76 to 2.87 Å. At a charge of +1, with three unpaired electrons and 64% of the atoms' spin on one Ti, it has 4 Ga at 2.62 Å and 6 As at 2.83 to 2.86 Å.", "The defect's own relaxation in DD-RSH-CAM gained 0.00 eV at +4, 0.02 eV at +3, 0.03 eV at +2, 0.02 eV at +1, 0.04 eV at 0, 0.04 eV at −1, 0.04 eV at −2, 0.06 eV at −3 and 0.07 eV at −4.", "At a charge of +2 the defect can capture an electron from the conduction-band bottom, which frees 0.87 eV. The atoms then move, by 1.5 amu^½ Å in mass-weighted distance, and give 0.11 eV to phonons, so the emission peaks at 0.76 eV. By the forces that set off that motion, the phonons' mean energy is 26 meV, and so the Huang–Rhys factor is 4.2. That makes the band 0.13 eV wide at half its height in the cold, and 0.18 eV at 300 K. The two states' parabolas cross 1.3 eV up, which is the classical barrier to capture without light. Any error in DD-RSH-CAM's gap passes into these energies. Stiff modes rule the phonons' mean energy, so the Huang–Rhys factor is a lower bound. This isn't the light of a transition within Ti's own d or f shells, which wasn't calculated. This hybrid's light, as it's calculated here, wasn't checked against measurement.", "Where Ti has a partly filled d or f shell, its levels are less sure, since its starting structures and spins come from semilocal functionals, and a hybrid too can misplace such a shell.", "These further numbers aren't settled. By DD-RSH-CAM's own states, at +4, +3, +2, +1, 0, −1, −2, −3 and −4, (+1/0) lies 0.35 eV inside the conduction band."]}, "run_times": ["HSE06 single point, with a search for lower states, in our DFT code (54 atoms): 16 s on one H100.", "HSE06 relaxation, with a search for lower states, in our DFT code (54 atoms): 10 s on one H100.", "HSE06 band edges of the host in our DFT code (2 atoms): 6 s on 16 vCPUs (AMD EPYC).", "HSE06 relaxation, with a search for lower states, in our DFT code, 10 runs (55 atoms): 15 to 32 s each on one H200.", "DD-RSH-CAM single point, with a search for lower states, in our DFT code (54 atoms): 23 s on one H100.", "DD-RSH-CAM relaxation, with a search for lower states, in our DFT code (54 atoms): 14 s on one H100.", "DD-RSH-CAM band edges of the host in our DFT code (2 atoms): 8 s on 16 vCPUs (AMD EPYC).", "DD-RSH-CAM relaxation, with a search for lower states, in our DFT code, 10 runs (55 atoms): 23 to 71 s each on one H200.", "HSE06 single point, with a search for lower states, in our DFT code (55 atoms): 19 s on one H200.", "DD-RSH-CAM single point, with a search for lower states, in our DFT code (55 atoms): 21 s on one H200.", "HSE06 single point of a reference in our DFT code (2 atoms): 21 s on 8 vCPUs (AMD EPYC).", "r²SCAN single point, with a search for lower states, in our DFT code, 3 runs (54 to 55 atoms): 32 to 120 s each on 8 vCPUs (AMD EPYC).", "r²SCAN single point of a reference in our DFT code (2 atoms): 8 s on 8 vCPUs (AMD EPYC)."]}